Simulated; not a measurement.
{"formula": "Na2PrErSe4", "space_group": "P2/m", "property": "band gap", "method": {"name": "HSE06, without phonons or spin–orbit coupling", "program": "our DFT code", "known_error": "In our tests on six semiconductors with 4f electrons in the core, HSE06's gap was narrower than the measured one, mostly an edge of absorption, by 0.35 eV on average and by up to 0.6."}, "notes": ["Real 4f levels can lie within the gap, and absorb light below it.", "Coordinates of k are in the reciprocal axes of the conventional cell.", "The remaining notes are on the crystal's structure and ground state.", "Pr and Er are calculated as trivalent, with their 4f electrons held in the core, so those moments and levels are left out. Their PAW files are pslibrary's, regenerated with an added f projector that was set by agreement with VASP."], "values": {"band_gap_eV": 2.52, "gap_type": "direct", "valence_top_at": "Γ", "conduction_bottom_at": "Γ", "least_direct_gap_eV": 2.52}, "structure": {"cell": {"a": 7.24, "b": 4.173, "c": 7.286, "beta": 109.31}, "sites": [["Na", "1a", 0, 0, 0], ["Na", "1e", 0.5, 0.5, 0], ["Pr", "1f", 0, 0.5, 0.5], ["Er", "1g", 0.5, 0, 0.5], ["Se", "2m", 0.258, 0, 0.7391], ["Se", "2n", 0.2664, 0.5, 0.2668]], "relaxed_in": "r²SCAN+rVV10", "starting_structure": "a calculated one from the Alexandria database"}, "ground_state": {"method": "r²SCAN+rVV10", "program": "our DFT code", "energy_above_hull_meV_per_atom": 11, "band_gap_eV": 2.08, "magnetic_order_without_4f_moments": "none"}, "notes_on_the_results": {"notes": ["The conduction bands are as low at the zone-boundary point k = (0.5, 0.5, −0.5), to within 0.01 eV."]}, "run_times": {"this_property": ["Our DFT code, HSE06 single point with band energies (8 atoms, 48 k-points, bands at 4 k-points): 1.8 min on 16 vCPUs (Intel Xeon)."]}}